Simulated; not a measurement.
{"formula": "MgZnSn", "space_group": "P6_3mc", "property": "optical response and colour of a metal", "method": {"name": "r²SCAN", "program": "dft", "known_error": "In our tests on 21 metals, its reflectance near 633 nm missed the measured one by 4 percentage points in the median, but by 19 to 28 in copper, TiN and AuAl₂, and in an earlier test by 38 in VN."}, "notes": ["The spectrum is that of independent particles, without local fields or spin–orbit coupling. The free electrons' damping isn't calculated, but taken as 0.1 eV. The transitions between bands are smeared by 0.1 eV, and their lifetimes, which would smooth peaks and dips, are left out.", "A reflectance is a flat surface's at normal incidence, and the colour is that of its mirror reflection in daylight. They and ε are means over polarisations. The film is free-standing and has that mean ε, and the sunlight is AM1.5G. The sphere is far smaller than the wavelength, and a value for a range is a mean over photon energy.", "The lowest plasmon is taken as the first energy at which ε₁ rises through zero with an ε₂ under 2, or under 5 if that zero is sharp. The strongest peak of energy loss can lie far higher. Over 8 eV ε₁ often grazes zero, so the plasmon can be many eV wide, and another zero could have counted. Its energy hasn't been tested against measurement.", "The remaining notes are on the crystal's structure and ground state.", "r²SCAN puts grey tin, the reference for Sn, about 0.1 eV per atom too far below white tin, the metal (against the real difference in Mehl et al., arXiv:2010.07168). So a metal's formation energy can be about 0.1 eV too high for each Sn atom, as our fit to measured intermetallics also finds, with a wide scatter. That changes its energy above the hull only where elemental Sn is a competing phase."], "caution": "The crystal's structure or ground state is in some doubt; see the notes after the results.", "structure": {"cell": {"a": 4.465, "c": 7.341}, "sites": [["Mg", "2a", 0, 0, 0], ["Zn", "2b", "1/3", "2/3", 0.1531], ["Sn", "2b", "1/3", "2/3", 0.7715]], "relaxed_in": "r²SCAN", "starting_structure": "a guess, made by putting other elements into another crystal's structure, and relaxing or resizing it with learned potentials"}, "values": {"unscreened_plasma_energy_of_free_electrons_eV": 4.23, "least_unscreened_plasma_energy_over_polarisations_eV": 4.17, "polarisation_of_plasmon_and_onset": "none, as they are those of the mean ε", "lowest_plasmon_eV": 12.9, "interband_onset_eV": null, "reflectance_percent": {"450 nm": 70, "550 nm": 71, "633 nm": 67, "650 nm": 65}, "permittivity_at_633_nm": {"ε1": 33, "ε2": 63}, "interband_ε2": {"0.5 eV": 12, "0.75 eV": 20, "1 eV": 21, "1.25 eV": 17, "1.5 eV": 21, "2 eV": 69, "3 eV": 24, "5 eV": 3.5}, "colour_CIELAB": {"L*": 87, "a*": -1, "b*": 0, "C*": 1}, "sunlight_absorbed_by_an_opaque_piece_percent": 39, "daylight_through_a_10_nm_film_percent": 6, "width_of_hyperbolic_range_eV": 0.0, "absorption_of_a_small_sphere_in_water_um2_per_um3": {"400 to 700 nm": 6.2, "700 to 1350 nm": 2.6}, "mean_interband_ε2_from_800_to_2500_nm": 19}, "ground_state": {"method": "r²SCAN", "program": "dft", "energy_above_hull_meV_per_atom": 64, "magnetic_order": "none"}, "notes_on_the_results": {"notes": ["The free electrons' plasma energy is 4.23 eV (4.3 across c and 4.2 along c). The mean ε₁ first rises through zero at 0.66 eV, but with an ε₂ of 21 that is too damped to count as a plasmon. The lowest zero that is sharp, or has little loss, is the plasmon at 12.90 eV.", "Up to 8 eV, the mean ε₂ of the transitions between bands has local peaks of 23 at 0.9 eV and 72 at 2.1 eV. It is already over 1 at 0.3 eV, the lowest energy that is looked at, so no onset is given. A clear window, in which it stays under 1 just above the plasmon, is looked for only where the plasmon lies under 5 eV.", "At 633 nm, depending on the polarisation, it reflects 68% across c and 64% along c, a contrast of 5 points by the unrounded values.", "Between 0.5 and 5 eV, a small sphere of it in water absorbs with its most prominent peak at 0.69 eV, where its cross-section for each volume is 3.5 μm² per μm³ and ε is −3.1 + 17i for the polarisation that absorbs most. By 5 eV that cross-section has risen further, to 64. The sphere's plasmon needs ε₁ near −3.5 and a small ε₂.", "From 0.58 eV to 0.71 eV, ε₁ is negative for one polarisation and positive for another. But to count as hyperbolic it has to be larger in size than ε₂ in both, and no such range is 0.05 eV wide. Within that stretch it comes nearest at 0.66 eV, where ε is −7.0 + 17i across c and 13 + 30i along c.", "The remaining notes are on the crystal's structure and ground state.", "Another structure of this formula, one from Alexandria in space group F-43m, lies 41 meV per atom below the crystal."]}, "run_times": {"this_property": ["r²SCAN single point with independent-particle optics (6 atoms, 600 k-points, 74 bands, k·p interpolation between the k-points): 2.0 min on 4 vCPUs (Intel Xeon)."]}}